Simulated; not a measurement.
{"formula": "WO(P2O7)", "space_group": "Pnma", "property": "band gap", "method": {"name": "HSE06, without phonons or spin–orbit coupling, but for the values that name the coupling", "program": "dft", "known_error": "In our tests on 25 oxides of early transition metals to which it gave 2 to 4 eV, HSE06 missed the measured gap, mostly an edge of absorption, by 0.4 eV on average, and was usually too wide."}, "notes": ["The change that spin–orbit coupling makes to the gap is from HSE06 made self-consistent with it.", "Coordinates of k are in the reciprocal axes of the conventional cell."], "caution": "The crystal's structure or ground state is in some doubt; see the notes after the results.", "structure": {"cell": {"a": 10.396, "b": 5.197, "c": 11.496}, "sites": [["W", "4c", 0.1812, 0.25, 0.1384], ["P", "4c", 0.0341, 0.25, 0.8526], ["P", "4c", 0.1244, 0.25, 0.6147], ["O", "4c", 0.1012, 0.25, 0.9669], ["O", "4c", 0.1403, 0.25, 0.755], ["O", "4c", 0.2384, 0.25, 0.2755], ["O", "4c", 0.4918, 0.25, 0.9239], ["O", "8d", 0.0482, 0.5103, 0.1677], ["O", "8d", 0.2102, 0.0154, 0.5797]], "relaxed_in": "r²SCAN", "starting_structure": "a calculated one from the Alexandria database"}, "values": {"band_gap_eV": 3.54, "gap_type": "direct", "valence_top_at": "Γ", "conduction_bottom_at": "Γ", "least_direct_gap_eV": 3.54, "band_gap_with_spin_orbit_eV": 3.53, "least_direct_gap_with_spin_orbit_eV": 3.53}, "ground_state": {"method": "r²SCAN", "program": "dft", "energy_above_hull_meV_per_atom": 23, "band_gap_eV": 2.47, "band_gap_with_spin_orbit_eV": 2.45, "magnetic_order": "none"}, "notes_on_the_results": {"notes": ["The valence bands are as high at the zone-boundary point k = (0.5, 0, 0.5), to within 0.01 eV.", "The remaining notes are on the crystal's structure and ground state.", "The crystal's relaxation began in space group P2_12_12_1 with 44 atoms in the primitive cell, and ended within 0.03 Å of the higher symmetry of space group Pnma.", "Started from a learned potential's guess instead, DFT relaxes the crystal into another form, with space group Pnma and 12.57 Å³ per atom, which is 8 meV per atom lower.", "The crystal lies 23 meV per atom above another structure of this formula, one from the Materials Project in space group C2/m."]}, "run_times": {"this_property": ["HSE06 single point with band energies (44 atoms, 20 k-points, bands at 6 k-points): 53 s on 32 vCPUs (Intel Xeon).", "HSE06 single point (44 atoms, 8 k-points): 27 s on 16 vCPUs (Intel Xeon).", "HSE06+SOC single point (44 atoms, 8 k-points): 2.3 min on 32 vCPUs (AMD EPYC).", "Together these used 1.8 vCPU-hours."]}}